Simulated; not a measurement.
{"formula": "C21H40N8O11", "space_group": "P1", "property": "spin–orbit splittings at the band edges", "method": {"name": "r²SCAN with spin–orbit coupling", "program": "dft", "known_error": "In our tests on 11 semiconductors with no atom heavier than tellurium, r²SCAN's split-off energies were typically 5% under the measured ones (in Carrier and Wei, arXiv:cond-mat/0403409), while its gaps are usually too narrow, and its spin splittings have had only one test against measurement (Sakano et al., arXiv:1205.3005)."}, "notes": ["The bands, and so the gap, were made self-consistent with spin–orbit coupling, with no atom moved.", "Coordinates of k are in the reciprocal axes of the conventional cell.", "The remaining notes are on the crystal's structure and ground state.", "In a crystal of molecules, the gap in r²SCAN+rVV10 was typically 35 to 45% narrower than by G₀W₀ in our tests."], "values": {"r²SCAN_gap_without_the_coupling_eV": 4.78, "r²SCAN_gap_with_the_coupling_eV": 4.78, "valence_top_at": "zone-boundary point k = (0, 0, 0.5)", "conduction_bottom_at": "zone-boundary point k = (0, 0.5, 0)", "valence_spin_splitting_meV": 0, "valence_spin_splitting_coefficient_α_eV_Å": "under 0.05", "conduction_spin_splitting_meV": 0, "conduction_spin_splitting_coefficient_α_eV_Å": "under 0.05"}, "structure": {"cell": {"a": 7.437, "b": 8.992, "c": 10.314, "alpha": 86.31, "beta": 78.66, "gamma": 79.66}, "sites": [["C", "1a", 0, 0, 0], ["C", "1a", -0.007, 0.6108, 0.3352], ["C", "1a", 0.1513, 0.6359, 0.5136], ["C", "1a", 0.1747, 0.5912, 0.6525], ["C", "1a", 0.3104, 0.2122, 0.136], ["C", "1a", 0.3247, 0.2358, 0.3757], ["C", "1a", 0.3799, 0.5867, 0.9864], ["C", "1a", 0.3837, 0.1331, 0.2563], ["C", "1a", 0.4008, 0.3237, 0.9129], ["C", "1a", 0.4465, 0.9215, 0.6554], ["C", "1a", 0.4792, 0.4712, 0.8853], ["C", "1a", 0.4753, 0.2206, 0.7949], ["C", "1a", 0.4813, 0.3284, 0.3583], ["C", "1a", 0.6032, 0.9709, 0.7103], ["C", "1a", 0.6546, 0.2107, 0.3141], ["C", "1a", 0.6929, 0.0009, 0.1561], ["C", "1a", 0.7334, 0.8337, 0.7526], ["C", "1a", 0.8345, 0.5351, 0.3129], ["C", "1a", 0.9059, 0.9802, 0.1434], ["C", "1a", 0.9411, 0.7806, 0.3113], ["C", "1a", 0.9459, 0.156, 0.9427], ["H", "1a", -0.0082, 0.2804, 0.7729], ["H", "1a", 0.0522, 0.7519, 0.1163], ["H", "1a", 0.0495, 0.5586, 0.7131], ["H", "1a", 0.1087, -0.0169, 0.5996], ["H", "1a", 0.1197, 0.5694, 0.2639], ["H", "1a", 0.1447, 0.1073, 0.7788], ["H", "1a", 0.1512, 0.9745, 0.9912], ["H", "1a", 0.2116, 0.6849, 0.6981], ["H", "1a", 0.1865, 0.302, 0.3777], ["H", "1a", 0.2495, 0.3481, 0.9213], ["H", "1a", 0.2875, 0.4941, 0.6493], ["H", "1a", 0.3214, 0.1663, 0.4665], ["H", "1a", 0.3285, 0.0273, 0.2745], ["H", "1a", 0.4308, 0.7378, 0.1085], ["H", "1a", 0.4039, 0.81, 0.501], ["H", "1a", 0.4554, 0.5177, 0.7886], ["H", "1a", 0.4663, 0.4172, 0.2814], ["H", "1a", 0.4873, 0.381, 0.4491], ["H", "1a", 0.5337, 0.0328, 0.9132], ["H", "1a", 0.5759, 0.2364, 0.0461], ["H", "1a", 0.6287, 0.6265, 0.0232], ["H", "1a", 0.6288, 0.4497, 0.8827], ["H", "1a", 0.6327, 0.8494, 0.4899], ["H", "1a", 0.6651, 0.7755, 0.8392], ["H", "1a", 0.6815, 0.0322, 0.6301], ["H", "1a", 0.7064, 0.151, 0.3988], ["H", "1a", 0.7043, 0.581, 0.378], ["H", "1a", 0.7223, 0.3272, 0.6242], ["H", "1a", 0.7664, 0.2578, 0.25], ["H", "1a", 0.7804, 0.7552, 0.6719], ["H", "1a", 0.8556, 0.8691, 0.7763], ["H", "1a", 0.8166, 0.5509, 0.2103], ["H", "1a", 0.875, 0.4336, 0.9833], ["H", "1a", 0.868, 0.4145, 0.3352], ["H", "1a", 0.9146, 0.2292, 0.5786], ["H", "1a", 0.9444, 0.0597, 0.2038], ["H", "1a", 0.9638, 0.9178, 0.9399], ["H", "1a", 0.9539, 0.4995, 0.5244], ["H", "1a", 0.998, 0.5591, 0.9732], ["H", "1a", 0.9891, 0.9691, 0.4933], ["O", "1a", 0.0215, 0.0404, 0.5481], ["O", "1a", 0.1426, 0.2356, 0.1356], ["O", "1a", 0.2068, 0.6182, 0.0087], ["O", "1a", 0.2459, 0.7207, 0.4413], ["O", "1a", 0.2828, 0.9382, 0.7173], ["O", "1a", 0.4798, 0.2743, 0.6808], ["O", "1a", 0.6243, 0.9237, 0.0896], ["O", "1a", 0.8145, 0.2479, 0.0019], ["O", "1a", 0.8587, 0.8676, 0.4012], ["O", "1a", 0.8544, 0.332, 0.6053], ["O", "1a", 0.8786, 0.54, 0.9591], ["N", "1a", 0.0226, 0.5775, 0.4687], ["N", "1a", 0.0435, 0.189, 0.8255], ["N", "1a", 0.4399, 0.2535, 0.0363], ["N", "1a", 0.4867, 0.6513, 0.0472], ["N", "1a", 0.4986, 0.8564, 0.5393], ["N", "1a", 0.532, 0.0732, 0.819], ["N", "1a", 0.587, 0.1044, 0.2396], ["N", "1a", 0.9756, 0.8269, 0.1854]], "relaxed_in": "r²SCAN+rVV10", "starting_structure": "a measured one from the Crystallography Open Database"}, "ground_state": {"method": "r²SCAN+rVV10", "program": "dft", "energy_above_hull_meV_per_atom": 109, "magnetic_order": "none"}, "notes_on_the_results": {"notes": ["Without the coupling, neither edge is a threefold level that lies clear of the other bands, so no split-off energy is given.", "Spins at the valence edge: the band's two branches lie within 1 meV of each other. Near the zone-boundary point k = (0, 0, 0.5) they have no splitting that is linear in k, or one with a coefficient under 0.05 eV Å.", "Spins at the conduction edge: the band's two branches lie within 1 meV of each other. Near the zone-boundary point k = (0, 0.5, 0) they have no splitting that is linear in k, or one with a coefficient under 0.05 eV Å.", "The remaining notes are on the crystal's structure and ground state.", "Its volume ends 5% smaller than in the measured structure from which it began. The calculation leaves out thermal and zero-point expansion."]}, "run_times": {"this_property": ["r²SCAN single point, 2 runs (80 atoms): 18 s (18 k-points) and 31 s (60 k-points) on 16 vCPUs (AMD EPYC).", "r²SCAN single point with band energies, 2 runs (80 atoms, 18 k-points): 65 s (bands at 95 k-points) and 1.7 min (bands at 67 k-points) on 16 vCPUs.", "r²SCAN+SOC single point with band energies (80 atoms, 18 k-points, with a search for the band edges over many further k-points): 2.3 min on 16 vCPUs (AMD EPYC).", "Together these used 94 vCPU-minutes."]}}